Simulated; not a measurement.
{"formula": "Na2Si3O7·H2O", "space_group": "P2_1/c", "property": "spin–orbit splittings at the band edges", "method": {"name": "r²SCAN with spin–orbit coupling", "program": "dft", "known_error": "In our tests on 11 semiconductors with no atom heavier than tellurium, r²SCAN's split-off energies were typically 5% under the measured ones (in Carrier and Wei, arXiv:cond-mat/0403409), while its gaps are usually too narrow, and its spin splittings have had only one test against measurement (Sakano et al., arXiv:1205.3005)."}, "notes": ["The bands, and so the gap, were made self-consistent with spin–orbit coupling, with no atom moved.", "The crystal has an inversion, which with time reversal keeps every level twofold, so no band's spins are split.", "Coordinates of k are in the reciprocal axes of the conventional cell.", "The remaining notes are on the crystal's structure and ground state.", "The gap in r²SCAN is typically 20 to 30% too narrow, by our tests."], "structure": {"cell": {"a": 7.302, "b": 12.73, "c": 9.066, "beta": 119.16}, "sites": [["Na", "4e", 0.1471, 0.1684, 0.4946], ["Na", "4e", 0.2955, 0.5777, 0.9643], ["H", "4e", 0.1951, 0.0935, 0.8221], ["H", "4e", 0.1526, 0.0004, 0.6996], ["Si", "4e", 0.2211, 0.6305, 0.5635], ["Si", "4e", 0.2555, 0.1028, 0.179], ["Si", "4e", 0.3571, 0.696, 0.3103], ["O", "4e", 0.0232, 0.1565, 0.0625], ["O", "4e", 0.1138, 0.0756, 0.7044], ["O", "4e", 0.2054, 0.6172, 0.1699], ["O", "4e", 0.2599, 0.5056, 0.5814], ["O", "4e", 0.2912, 0.6805, 0.7489], ["O", "4e", 0.3217, 0.0869, 0.3701], ["O", "4e", 0.3581, 0.6878, 0.4909], ["O", "4e", 0.3959, 0.1874, 0.1392]], "relaxed_in": "r²SCAN", "starting_structure": "a measured one from the Crystallography Open Database"}, "values": {"r²SCAN_gap_without_the_coupling_eV": 5.28, "r²SCAN_gap_with_the_coupling_eV": 5.28, "valence_top_at": "near k = (0.25, 0, −0.38)", "conduction_bottom_at": "Γ", "valence_spin_splitting_meV": 0, "valence_spin_splitting_coefficient_α_eV_Å": 0, "conduction_spin_splitting_meV": 0, "conduction_spin_splitting_coefficient_α_eV_Å": 0}, "ground_state": {"method": "r²SCAN", "program": "dft", "energy_above_hull_meV_per_atom": 5, "magnetic_order": "none"}, "notes_on_the_results": {"notes": ["Without the coupling, neither edge is a threefold level that lies clear of the other bands, so no split-off energy is given."]}, "run_times": {"this_property": ["r²SCAN+SOC single point with band energies (60 atoms, 12 k-points, with a search for the band edges over many further k-points): 32 s on 16 vCPUs (AMD EPYC)."]}}